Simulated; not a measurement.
{"material": "HfO2 with Y on 6.25% of the cation sites and Nb on 6.25% of the cation sites, as a (001) film at 0% biaxial strain", "series": ["Fluorite oxides with 2 Y on cation sites and 2 Nb on cation sites, in a cell of 32 formula units, as a (001) film at 0% strain: the host changes", "HfO2 with 2 X on cation sites and 2 Nb on cation sites, in a cell of 32 formula units, as a (001) film at 0% strain: the element X changes", "HfO2 with 2 Y on cation sites and 2 Nb on cation sites, in a cell of 32 formula units, as a (001) film: the strain changes"], "method": "Plane-wave PAW DFT in our DFT code, with static nuclei, in a neutral periodic cell of 32 formula units, Hf28Y2Nb2O64. Structures were searched with the learned potential PET-MAD, which also proposed the steps, and relaxed on r²SCAN+rVV10's forces at the k-point (¼, ¼, ¼). Values in r²SCAN, PBEsol and LDA are each relaxed again in that functional, on its own lattice, and HSE06's are single points on the r²SCAN+rVV10 structures. Energies, gaps and charges are taken on four k-points that include Γ, after a search for lower electronic states, which also tries spin in the main method, and in the others if the gap is narrow. A gap is between the last filled and the first empty level there, a defect's included. The smooth cutoff is centred at 570 eV, or 510 eV in HSE06. The film is a bulk cell with no surfaces, whose plane is held at this strain from the same composition's stress-free polar phase (positive is tensile). It can stretch and shear out of that plane. The polar phase's long axis is a, its polar and spacer layers alternate along b, and its polar axis is c. Space groups are those of the pure oxides. The starting state was tested for a plateau by relaxing its atoms further, towards 0.001 eV/Å, and then its cell if they moved, and any fall of over 0.5 meV per formula unit was kept. The reversed states and any minimum on a route weren't tested so. The cations are in one fixed quasi-random arrangement. Coordinations are Hoppe's effective ones, with their weighted bond lengths. The dopants' and vacancies' sites aren't searched again in the reversed state, so it can differ in energy. Uniform reversal is a climbing elastic band on which the rows of anions along c are held in step, as is the ions' net shift along a and b. The atoms are otherwise free. A barrier is its top over the starting state. That top wasn't tested for a second unstable direction, so a lower way may lie beside it. The polarisation is half the charge that a reversal moves along c, by Berry phases. Those phases, and the images' and the reversed state's energies, are at (¼, ¼, ¼). The steepest slope is the field along c at which the band's own path would run downhill throughout. Nothing is relaxed in a field, so it only estimates the intrinsic coercive field. Real films switch by nuclei and moving walls, at lower fields. The free path holds no atoms, and its barrier depends on the cell's size. It was searched with PET-MAD, on which its way between the saddles rests. The other methods have only the saddle that is highest in the main one.", "known_errors": ["The checks against measurements give mean differences, for r²SCAN+rVV10 unless another method is named. Our marks were set beforehand. A value's is in brackets, and changes between compositions or stresses have to be within 50% of their size, with 80% going the right way.", "The polarisation by the tetragonal route, against spontaneous ones inferred from Y-doped HfO2 films: 12% off on 3 values (mark 20%). This met our marks.", "That polarisation, against √3 times the remanent one of (111) HfO2 films with Ce, Y or Zr: 2.1 times as large on 5 values (mark 20%); the changes are 46% off; 2 of 2 go the right way. This missed our marks. A remanent value counts only the part of a film that is polar and switches.", "The steepest slope of a uniform reversal's energy against its polarisation, on the route where it's least, against the coercive fields along c of (111) HfO2 films with Ce, Y or Zr: 7.7 times as large on 5 values (mark 50%). This missed our marks. Films switch by nuclei and moving walls.", "Barriers have no measured values. Other dopants weren't checked, nor the effects of vacancies or strain.", "VASP's r²SCAN+rVV10 differs by 4% on 22 barriers (of 74 meV per formula unit on average).", "In undoped crystals, on 24 barriers (of 106 meV per formula unit on average), the differences from the RPA are 5% for r²SCAN+rVV10, 7% for r²SCAN, 5% for PBEsol, 9% for LDA and 12% for HSE06.", "The free path is searched twice, the second time harder, and the lower sound one is kept. ", "Our DFT code warns that the Berry phases' mesh is coarse, but 2×2×4 k-points changed 15 polarisations by 0.3% at most.", "Another quasi-random arrangement of the dopants changed 48 uniform barriers by 11% on average, and 37 meV per formula unit at most."], "doubts": ["Some of these results are doubtful; see the notes after them."], "starting_state": {"r²SCAN+rVV10": {"a_b_c_A": [5.24, 5.03, 5.056], "angles_deg": [89.7, 89.9, 90.0], "volume_per_cation_site_A3": 33.32, "by_element": {"Y": {"coordination": 6.8, "bond_A": 2.257, "bader_charge_e": 2.25}, "Hf": {"coordination": 6.8, "bond_A": 2.132, "bader_charge_e": 2.73}, "Nb": {"coordination": 6.5, "bond_A": 2.045, "bader_charge_e": 2.88}, "O": {"coordination": 3.4, "bond_A": 2.128, "bader_charge_e": -1.35}}, "mean_anion_shifts_from_fluorite_A": {"tetragonal_along_a": 0.351, "polar_along_c": 0.285, "antipolar_along_c": 0.282}, "mean_stress_in_the_plane_GPa": 0.0}, "gap_eV": {"r²SCAN+rVV10": 3.55, "HSE06": 4.66}}, "uniform_reversal": {"by the tetragonal structure": {"motion": "The threefold oxygens go back through their fluorite sites, and the same layers end polar.", "barrier_meV_per_formula_unit": {"r²SCAN+rVV10": 67.4, "r²SCAN": 65.2, "PBEsol": 63.5, "LDA": 64.0, "HSE06": 61.8}, "polarisation_uC_per_cm2": {"r²SCAN+rVV10": 53.6, "r²SCAN": 51.4, "PBEsol": 53.9, "LDA": 56.4}, "steepest_slope_as_a_field_there_and_back_MV_per_cm": {"r²SCAN+rVV10": [14.9, 16.0], "r²SCAN": [14.1, 15.2], "PBEsol": [14.5, 15.5], "LDA": [14.9, 15.9]}, "reversed_state's_energy_meV_per_formula_unit": {"r²SCAN+rVV10": -3.2, "r²SCAN": -3.1, "PBEsol": -3.1, "LDA": -3.2}, "r²SCAN+rVV10": {"band": "It began as a straight one by the undistorted tetragonal structure, since a band by way of the relaxed tetragonal minimum was higher.", "anions'_mean_travel_against_the_cations_A": 0.569, "effective_charge_of_an_anion_over_that_travel_e": -1.96, "images": {"charge_switched_uC_per_cm2": [0.0, 6.8, 13.7, 21.1, 28.9, 36.7, 53.7, 71.4, 78.9, 86.3, 93.6, 100.4, 107.2], "energy_meV_per_formula_unit": [0.0, 8.3, 28.2, 49.5, 62.7, 66.2, 62.5, 67.3, 63.3, 49.2, 26.6, 5.6, -3.2], "largest_force_left_eV_per_A": 0.03}}, "top": {"r²SCAN+rVV10": {"a_b_c_A": [5.24, 5.03, 5.066], "angles_deg": [90.3, 89.5, 90.0], "volume_per_cation_site_A3": 33.38, "by_element": {"Y": {"coordination": 7.3, "bond_A": 2.286, "bader_charge_e": 2.26}, "Hf": {"coordination": 6.3, "bond_A": 2.123, "bader_charge_e": 2.73}, "Nb": {"coordination": 5.2, "bond_A": 1.981, "bader_charge_e": 2.87}, "O": {"coordination": 3.1, "bond_A": 2.119, "bader_charge_e": -1.36}}, "mean_anion_shifts_from_fluorite_A": {"tetragonal_along_a": 0.295, "polar_along_c": -0.086, "antipolar_along_c": -0.07}, "mean_stress_in_the_plane_GPa": -0.8}, "gap_eV": {"r²SCAN+rVV10": 3.68, "HSE06": 4.8}}}, "with the layers changing roles": {"motion": "The spacer layers turn polar as the polar ones turn into spacers. Halfway is the Pbcn structure, or the tetragonal one where the antipolar shift vanishes.", "barrier_meV_per_formula_unit": {"r²SCAN+rVV10": 66.1, "LDA": 63.6, "HSE06": 60.9}, "polarisation_uC_per_cm2": {"r²SCAN+rVV10": 53.7, "r²SCAN": 51.5, "PBEsol": 54.0, "LDA": 56.5}, "steepest_slope_as_a_field_there_and_back_MV_per_cm": {"r²SCAN+rVV10": [14.7, 14.6], "LDA": [14.7, 15.0]}, "reversed_state's_energy_meV_per_formula_unit": {"r²SCAN+rVV10": -1.5, "r²SCAN": -1.5, "PBEsol": -1.4, "LDA": -1.4}, "no_field": "In r²SCAN and PBEsol the band takes another way, or is too irregular for one.", "antipolar_shift_near_halfway_A": {"r²SCAN+rVV10": 0.03, "r²SCAN": 0.02, "PBEsol": 0.02, "LDA": 0.02}, "r²SCAN+rVV10": {"anions'_mean_travel_against_the_cations_A": 0.57, "effective_charge_of_an_anion_over_that_travel_e": -1.96, "images": {"charge_switched_uC_per_cm2": [0.0, 7.6, 16.1, 26.2, 38.2, 48.2, 57.9, 60.9, 75.7, 85.8, 94.0, 100.9, 107.3], "energy_meV_per_formula_unit": [0.0, 10.4, 35.4, 58.6, 66.0, 63.6, 64.1, 65.6, 62.4, 48.7, 27.0, 7.0, -1.5], "largest_force_left_eV_per_A": 0.07}}, "top": {"r²SCAN+rVV10": {"a_b_c_A": [5.24, 5.03, 5.064], "angles_deg": [89.9, 89.3, 90.0], "volume_per_cation_site_A3": 33.37, "by_element": {"Y": {"coordination": 7.3, "bond_A": 2.291, "bader_charge_e": 2.26}, "Hf": {"coordination": 6.4, "bond_A": 2.124, "bader_charge_e": 2.74}, "Nb": {"coordination": 4.8, "bond_A": 1.959, "bader_charge_e": 2.86}, "O": {"coordination": 3.1, "bond_A": 2.119, "bader_charge_e": -1.36}}, "mean_anion_shifts_from_fluorite_A": {"tetragonal_along_a": 0.292, "polar_along_c": 0.075, "antipolar_along_c": 0.06}, "mean_stress_in_the_plane_GPa": -0.7}, "gap_eV": {"r²SCAN+rVV10": 3.73, "HSE06": 4.84}}}, "across the cation planes": {"motion": "The threefold oxygens go on through a plane of cations, by the Pbcm structure. That moves charge the opposite way to the other two routes.", "barrier_meV_per_formula_unit": {"r²SCAN+rVV10": 158.5, "r²SCAN": 172.1, "PBEsol": 160.5, "LDA": 157.4, "HSE06": 187.7}, "polarisation_uC_per_cm2": {"r²SCAN+rVV10": 67.9, "r²SCAN": 69.4, "PBEsol": 67.7, "LDA": 67.3}, "steepest_slope_as_a_field_there_and_back_MV_per_cm": {"r²SCAN+rVV10": [17.4, 17.3], "r²SCAN": [18.3, 18.1], "PBEsol": [17.9, 17.8], "LDA": [18.4, 18.4]}, "reversed_state's_energy_meV_per_formula_unit": {"r²SCAN+rVV10": 1.0, "r²SCAN": 1.1, "PBEsol": 0.8, "LDA": 0.7}, "r²SCAN+rVV10": {"anions'_mean_travel_against_the_cations_A": 0.694, "effective_charge_of_an_anion_over_that_travel_e": -2.03, "images": {"charge_switched_uC_per_cm2": [0.0, 8.2, 19.1, 33.1, 49.5, 67.6, 85.7, 102.3, 116.5, 127.5, 135.7], "energy_meV_per_formula_unit": [0.0, 10.8, 44.4, 94.3, 140.0, 158.3, 140.1, 95.1, 45.2, 11.4, 1.0], "largest_force_left_eV_per_A": 0.05}}, "top": {"r²SCAN+rVV10": {"a_b_c_A": [5.24, 5.03, 4.942], "angles_deg": [90.4, 89.9, 90.0], "volume_per_cation_site_A3": 32.56, "by_element": {"Y": {"coordination": 6.7, "bond_A": 2.268, "bader_charge_e": 2.24}, "Hf": {"coordination": 6.2, "bond_A": 2.12, "bader_charge_e": 2.72}, "Nb": {"coordination": 5.7, "bond_A": 1.999, "bader_charge_e": 2.86}, "O": {"coordination": 3.1, "bond_A": 2.105, "bader_charge_e": -1.35}}, "mean_anion_shifts_from_fluorite_A": {"tetragonal_along_a": 0.368, "polar_along_c": 0.616, "antipolar_along_c": 0.616}, "mean_stress_in_the_plane_GPa": 0.7}, "gap_eV": {"r²SCAN+rVV10": 3.71, "HSE06": 4.73}}}}, "easiest_uniform_route": {"r²SCAN+rVV10": "with the layers changing roles or by the tetragonal structure (within 2 meV)", "LDA": "with the layers changing roles or by the tetragonal structure (within 2 meV)", "HSE06": "with the layers changing roles or by the tetragonal structure (within 2 meV)"}, "lowest_free_path_found": {"search": "PET-MAD relaxed 14 paths, towards 3 reversed states. The one that was kept, by its r²SCAN+rVV10 top, began as the route across the cation planes, taken by single rows of oxygen. It has 8 high summits in PET-MAD, of which r²SCAN+rVV10 refined 2.", "barrier_meV_per_formula_unit": {"r²SCAN+rVV10": 39.1, "r²SCAN": 40.7, "PBEsol": 37.8, "LDA": 39.0, "HSE06": 42.8}, "PET-MAD": {"deepest_well_on_the_way_under_both_polar_states_meV_per_formula_unit": 15}, "r²SCAN+rVV10": {"barrier_eV_per_cell": 1.25, "barrier_over_the_lowest_uniform_one": 0.59, "rows_of_oxygen_at_the_top": {"under a fifth of the way": 0, "on their way": 1, "over four fifths of the way": 7}}, "top": {"r²SCAN+rVV10": {"a_b_c_A": [5.24, 5.03, 5.057], "angles_deg": [88.7, 90.1, 90.0], "volume_per_cation_site_A3": 33.32, "by_element": {"Y": {"coordination": 6.8, "bond_A": 2.258, "bader_charge_e": 2.25}, "Hf": {"coordination": 6.7, "bond_A": 2.131, "bader_charge_e": 2.73}, "Nb": {"coordination": 6.2, "bond_A": 2.031, "bader_charge_e": 2.87}, "O": {"coordination": 3.3, "bond_A": 2.125, "bader_charge_e": -1.35}}, "mean_anion_shifts_from_fluorite_A": {"tetragonal_along_a": 0.291, "polar_along_c": 0.906, "antipolar_along_c": 0.904}, "mean_stress_in_the_plane_GPa": 0.8}, "gap_eV": {"r²SCAN+rVV10": 3.55, "HSE06": 4.66}}}, "changes": {"from": "HfO2 with Y on 6.25% of the cation sites and Nb on 6.25% of the cation sites, stress-free", "the barrier to uniform reversal by the tetragonal structure, in meV per formula unit": {"r²SCAN+rVV10": 0.7, "r²SCAN": 1.5, "PBEsol": 0.7, "LDA": 3.8, "HSE06": 2.9, "methods_agree_on_the_sign": "too close to tell"}, "the barrier to uniform reversal with the layers changing roles, in meV per formula unit": "Not compared, as the two cases' bands pass by different structures halfway.", "the barrier to uniform reversal across the cation planes, in meV per formula unit": {"r²SCAN+rVV10": 2.3, "r²SCAN": 3.1, "PBEsol": 2.7, "LDA": 2.1, "HSE06": 2.0, "methods_agree_on_the_sign": "too close to tell"}, "the barrier on the lowest free path found, in meV per formula unit": {"r²SCAN+rVV10": -17.9, "PBEsol": -17.8, "LDA": -16.1, "methods_agree_on_the_sign": "yes"}, "the polarisation that reverses by the tetragonal structure, in μC/cm²": {"r²SCAN+rVV10": -0.2, "r²SCAN": -0.2, "PBEsol": -0.2, "LDA": -0.2, "methods_agree_on_the_sign": "too close to tell"}, "the polarisation that reverses across the cation planes, in μC/cm²": {"r²SCAN+rVV10": 0.2, "r²SCAN": 0.2, "PBEsol": 0.2, "LDA": 0.2, "methods_agree_on_the_sign": "too close to tell"}}, "r²SCAN+rVV10_structure_at_the_top_with_the_layers_changing_roles": {"cell_A": [[10.48, 0.0, 0.0], [0.0, 10.061, 0.0], [0.115, 0.015, 10.127]], "fractional_positions": {"Y": "0.0049 0.0005 0.0171; 0.5040 0.4944 0.5172", "Hf": "0.0045 0.0038 0.5118; 0.9905 0.2487 0.2629; 0.9980 0.2481 0.7623; 0.0014 0.4997 0.0143; 0.0044 0.5019 0.5134; 0.9953 0.7482 0.2636; 0.9923 0.7477 0.7636; 0.2450 0.0065 0.2602; 0.2407 0.0044 0.7605; 0.2562 0.2441 0.0067; 0.2563 0.2501 0.5129; 0.2410 0.5047 0.7642; 0.2585 0.7532 0.0190; 0.2517 0.7529 0.5121; 0.5055 0.0032 0.0161; 0.5006 0.9974 0.5144; 0.5011 0.2458 0.2682; 0.4968 0.2439 0.7629; 0.5005 0.5025 0.0133; 0.5041 0.7489 0.2627; 0.7453 0.0062 0.2640; 0.7523 0.0010 0.7677; 0.7533 0.2509 0.0131; 0.7551 0.2481 0.5209; 0.7415 0.5038 0.2624; 0.7493 0.5000 0.7634; 0.7560 0.7564 0.0149; 0.7551 0.7444 0.5108", "Nb": "0.2443 0.5016 0.2628; 0.4936 0.7458 0.7625", "O": "0.1482 0.1354 0.1440; 0.1017 0.1401 0.3919; 0.1476 0.1278 0.6361; 0.1142 0.1402 0.8855; 0.0873 0.3886 0.1589; 0.1620 0.3947 0.3985; 0.0998 0.3794 0.6458; 0.1583 0.3884 0.9052; 0.1581 0.6214 0.1430; 0.1004 0.6366 0.3916; 0.1486 0.6290 0.6385; 0.0958 0.6317 0.8915; 0.1117 0.8696 0.1571; 0.1615 0.8948 0.4079; 0.0901 0.8827 0.6523; 0.1644 0.8797 0.8982; 0.3973 0.1360 0.1376; 0.3523 0.1070 0.3953; 0.3976 0.1258 0.6380; 0.3567 0.1062 0.8918; 0.3325 0.3869 0.1460; 0.3977 0.3542 0.3952; 0.3475 0.3724 0.6540; 0.4108 0.3554 0.9076; 0.4029 0.6326 0.1387; 0.3418 0.6130 0.3842; 0.3961 0.6344 0.6490; 0.3465 0.6117 0.8957; 0.3560 0.8845 0.1438; 0.4110 0.8526 0.4064; 0.3421 0.8741 0.6494; 0.4168 0.8532 0.9009; 0.6448 0.1284 0.1391; 0.6000 0.1243 0.3897; 0.6490 0.1130 0.6370; 0.6043 0.1386 0.8932; 0.5858 0.3852 0.1538; 0.6600 0.3720 0.3943; 0.6104 0.3649 0.6555; 0.6593 0.3977 0.9109; 0.6509 0.6278 0.1339; 0.6089 0.6331 0.3849; 0.6504 0.6278 0.6454; 0.5907 0.6412 0.8877; 0.6021 0.8811 0.1498; 0.6590 0.8842 0.4046; 0.5840 0.8703 0.6564; 0.6567 0.8930 0.9061; 0.8869 0.1297 0.1455; 0.8510 0.1145 0.3956; 0.9006 0.1220 0.6409; 0.8525 0.1273 0.8859; 0.8413 0.3745 0.1488; 0.9106 0.3612 0.4080; 0.8518 0.3693 0.6519; 0.9084 0.3674 0.9007; 0.9022 0.6261 0.1384; 0.8533 0.6132 0.3904; 0.8994 0.6204 0.6395; 0.8451 0.6196 0.8920; 0.8495 0.8707 0.1540; 0.9111 0.8611 0.4049; 0.8382 0.8673 0.6478; 0.8979 0.8652 0.8928"}}, "notes_on_the_results": {"doubts": ["In r²SCAN the band with the layers changing roles settled on another way than in r²SCAN+rVV10, so its top (64.2 meV per formula unit) isn't counted as this route's barrier.", "In PBEsol the band with the layers changing roles settled on another way than in r²SCAN+rVV10, so its top (62.2 meV per formula unit) isn't counted as this route's barrier."]}, "run_times": ["tighter r²SCAN+rVV10 relaxations of the phases in our DFT code, 7 runs (96 atoms): 67 to 91 s each on 8 vCPUs (AMD EPYC 9755, Intel Xeon, Intel Xeon 6975P-C).", "one route's r²SCAN+rVV10 relaxations and elastic bands in our DFT code, with starts and steps from PET-MAD, 4 runs (96 atoms): 655 to 1,180 s each on 8 vCPUs (AMD EPYC 9755).", "a search for paths with PET-MAD, and its r²SCAN+rVV10 saddles in our DFT code, 2 runs (96 atoms): 1,205 to 1,645 s each on 16 vCPUs (AMD EPYC 9755, Intel Xeon 6975P-C).", "r²SCAN+rVV10 single points in our DFT code, with a search for lower electronic states and Bader charges (96 atoms): 2,767 s on 8 vCPUs (AMD EPYC 9755).", "the phases, bands and saddle relaxed again in r²SCAN, in our DFT code, with steps from PET-MAD (96 atoms): 2,032 s on 8 vCPUs (AMD EPYC 9755).", "tighter r²SCAN relaxations of the phases in our DFT code (96 atoms): 444 s on 8 vCPUs (AMD EPYC 9755).", "r²SCAN single points in our DFT code, with a search for lower electronic states (96 atoms): 1,215 s on 8 vCPUs (AMD EPYC 9755).", "the phases, bands and saddle relaxed again in PBEsol, in our DFT code, with steps from PET-MAD (96 atoms): 2,611 s on 8 vCPUs (Intel Xeon Platinum 8488C).", "tighter PBEsol relaxations of the phases in our DFT code (96 atoms): 314 s on 8 vCPUs (AMD EPYC 9755).", "PBEsol single points in our DFT code, with a search for lower electronic states (96 atoms): 279 s on 8 vCPUs (AMD EPYC 9755).", "the phases, bands and saddle relaxed again in LDA, in our DFT code, with steps from PET-MAD (96 atoms): 1,676 s on 8 vCPUs (AMD EPYC 9755).", "tighter LDA relaxations of the phases in our DFT code (96 atoms): 254 s on 8 vCPUs (AMD EPYC 9755).", "LDA single points in our DFT code, with a search for lower electronic states (96 atoms): 205 s on 8 vCPUs (AMD EPYC 9755).", "HSE06 single points in our DFT code, with a search for lower electronic states (96 atoms): 89 s on one H100.", "r²SCAN+rVV10 single points in our DFT code, with a search for lower electronic states and Berry phases (96 atoms): 2,543 s on 8 vCPUs (AMD EPYC 9755).", "r²SCAN single points in our DFT code, with a search for lower electronic states and Berry phases (96 atoms): 2,899 s on 8 vCPUs (AMD EPYC 9755).", "PBEsol single points in our DFT code, with a search for lower electronic states and Berry phases (96 atoms): 780 s on 8 vCPUs (AMD EPYC 9755).", "LDA single points in our DFT code, with a search for lower electronic states and Berry phases (96 atoms): 600 s on 8 vCPUs (AMD EPYC 9755)."]}